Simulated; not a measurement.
{"formula": "KNpI6", "space_group": "C2/m", "property": "one free layer's structure and bands, and the energy to peel it off the crystal", "method": {"name": "r²SCAN+rVV10, with HSE06 for the gap that is marked so", "program": "dft", "known_error": "Layers with moments or a Hubbard U are all but untested against measurement, and in our tests of r²SCAN+rVV10 on others its exfoliation energies lay within the wide scatter of measurements for three crystals and 35% under the one measurement for a fourth, the gaps of 11 monolayers were on average a fifth narrower than tunnelling spectra give on a substrate (which itself narrows them), and the ionisation energies of three dichalcogenides were within 0.15 eV of the usual values on a substrate, so that with the narrow gaps their affinities came out 0.4 to 0.6 eV too large, while wide-gap BN's ionisation energy was 1.5 eV too small. Those tests were all without HSE06."}, "notes": ["Energies are for each Å² that the layer has in the crystal.", "Here k is in the reciprocal vectors of the layer's cell.", "The f electrons may fill other orbitals in each run in HSE06 or with spin–orbit coupling, which isn't checked, so those gaps are less sure.", "The layer's other figures leave out spin–orbit coupling.", "The free layer keeps the order of spins that it has within the crystal, though the crystal as a whole is antiferromagnetic, and no other was tried.", "The shortest contact between the crystal's layers is I–I.", "The layer was relaxed with about 14 Å of vacuum between its images, keeping its symmetry, and wasn't tested for distortions or unstable vibrations.", "The space group and the ground state are the bulk crystal's, as are the sizes of the errors in the later notes, though their warnings about the method hold for the layer too.", "The remaining notes are on the crystal's structure and ground state.", "A partly filled 5f shell has several states in r²SCAN, and a calculation can end in one that is up to 0.1 eV per atom above the lowest, with another gap and another ranking of the magnetic orders.", "The ground state's moments on neptunium are the spins alone, without the orbital moments that spin–orbit coupling brings. The real moments on neptunium, and their order, may be quite different, or they may vanish.", "r²SCAN puts the filled 5f levels of neptunium too high and the empty ones too low, so the real gap may be much wider than r²SCAN's, as it was by 1.5 to 2 eV in our tests of three dioxides.", "r²SCAN+rVV10 can choose the wrong magnetic order, or give one to a crystal that really has none."], "caution": "Some of these results are doubtful; see the notes after them.", "structure": {"free_layer": {"layer_group_in_its_standard_setting": "p112/m", "cell": {"a": 6.818, "b": 9.361, "gamma": 115.82}, "columns": ["element", "x", "y", "height_Å", "moment_within_its_sphere_μB"], "atoms": [["K", 0.0, 0.0, 0.0, 0.0], ["Np", 0.5, 0.5, 0.0, -2.75], ["I", 0.1713, 0.353, -2.071, 0.13], ["I", 0.8287, 0.647, -2.071, 0.13], ["I", 0.4066, 0.7781, 0.0, 0.07], ["I", 0.5934, 0.2219, 0.0, 0.07], ["I", 0.1713, 0.353, 2.071, 0.13], ["I", 0.8287, 0.647, 2.071, 0.13]], "relaxed_in": "r²SCAN+rVV10"}, "bulk_crystal": {"cell": {"a": 8.399, "b": 12.164, "c": 7.423, "beta": 106.23}, "sites": [["K", "2a", 0, 0, 0], ["Np", "2d", 0, 0.5, 0.5], ["I", "4i", 0.2425, 0, 0.6947], ["I", "8j", 0.1827, 0.3269, 0.7499]], "relaxed_in": "r²SCAN+rVV10", "starting_structure": "a calculated one from the Alexandria database"}}, "values": {"exfoliation_energy_meV_per_Å2": null, "layer_band_gap_eV": null, "layer_spacing_in_the_crystal_Å": 6.08, "shortest_contact_between_layers_Å": 4.03}, "ground_state": {"method": "r²SCAN+rVV10", "program": "dft", "energy_above_hull_meV_per_atom": 119, "magnetic_order": "antiferromagnetic"}, "notes_on_the_results": {"notes": ["As the free layer relaxes it breaks or forms bonds (I–K goes from 4.99 to 3.66 Å), so it's no longer the crystal's layer. The state of the free layer is in doubt, since its cell was still changing at our limit on its steps. So the relaxed layer's figures are unreliable, and none is given as a value. Its structure is given as its runs left it.", "The layer changes its shape when it's freed, with atoms moving by up to 0.7 Å.", "The layer's gap comes out indirect, with its valence top at k = (0.5, −0.5) and its conduction bottom at k = (0.5, 0), but by under 0.1 eV, too little for the method to settle.", "In HSE06, by the DFT code, at the same positions and without spin–orbit coupling, the layer's gap is 0.64 eV. The crystal's gap in HSE06 is 0.38 eV.", "In the DFT code's r²SCAN+rVV10, the layer's gap is 0.47 eV with spin–orbit coupling and 0.32 eV without. The gaps alone don't show whether it has inverted the bands. The run with the coupling was started with the spins along the layer's normal."]}, "run_times": {"this_property": ["r²SCAN+rVV10 single point, 9 runs (spin-polarised): from 35 s (8 atoms, 20 k-points, cell with vacuum) to 12 min (16 atoms, 60 k-points) on 16 vCPUs, summing to 46 min.", "r²SCAN+rVV10 relaxation in a fixed cell, 12 runs (8 atoms, 20 k-points, spin-polarised, cell with vacuum): from 64 s (3 steps) to 7.9 min (5 steps) on 16 vCPUs, summing to 44 min.", "r²SCAN+rVV10 single point with band energies, 5 runs (8 atoms, spin-polarised, cell with vacuum): from 42 s (20 k-points, bands at 35 k-points) to 2.2 min (20 k-points, bands at 63 k-points) on 16 vCPUs, summing to 6.8 min.", "HSE06 single point with band energies, 4 runs (spin-polarised): from 8.2 min (8 atoms, 6 k-points, bands at 3 k-points, cell with vacuum) to 32 min (16 atoms, 12 k-points, bands at 7 k-points) on 32 vCPUs (Intel Xeon), summing to 77 min.", "PBEsol+U single point, 6 runs (spin-polarised): from 32 s to 4.3 min (both of those: 16 atoms, 4 k-points) on 4 vCPUs (Intel Xeon), summing to 9.0 min.", "PBEsol+U search for the lowest filling of the orbitals, 2 runs (spin-polarised, light settings): 6.8 min (16 atoms, 4 k-points) and 11 min (8 atoms, 6 k-points, cell with vacuum) on 4 vCPUs (Intel Xeon).", "r²SCAN+rVV10+SOC single point with band energies, 2 runs (8 atoms, 12 k-points, cell with vacuum): 8.2 min (bands at 21 k-points) and 19 min (with a search for the band edges over many further k-points) on 16 vCPUs (Intel Xeon).", "Together these used 76 vCPU-hours."]}}